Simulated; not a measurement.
{"series": "Ions by the loss of X from LiX, in the gas", "what_changes": "the ligand X", "about": "These values are gathered from the members' own records, and the series may have further members that aren't given here. A pair of members is compared in the methods that have both. The methods disagree on it if two put it in opposite orders, each by more than any stated margin, and it's otherwise too close to tell if one is within that margin. Signs are counted likewise. A percentage is null where the mean size is within the margin. Agreement between methods doesn't show that they're right.", "quantities": [{"quantity": "the threshold at 0 K of dissociative attachment, with the electron on what is lost, in eV", "methods_and_checks": ["A threshold is the least energy that an electron has to bring for the parts at rest, with no barrier or resonance calculated, and a negative one means that the step gives out energy. Single points in PySCF, in a triple-zeta basis with diffuse functions (quadruple zeta for CCSD(T)), on ωB97X-D3(BJ) structures, with a shared spin–orbit shift and, unless the value is vertical, zero-point energy. A member may never have been made. Each ion has the lowest form that any start reached. Other isomers weren't searched for, and may lie lower. Thresholds of attachment aren't checked against measurements."], "members": [{"member": "e⁻ + LiCp → Li + Cp⁻ (X = Cp)", "ωB97M-V": 1.92, "PBE0-D3(BJ)": 1.79, "r²SCAN-D4": 1.78, "B2GP-PLYP-D3(BJ)": 1.82, "CCSD(T)": 1.88}, {"member": "e⁻ + Li(MeCp) → Li + MeCp⁻ (X = MeCp, methylcyclopentadienyl)", "ωB97M-V": 1.93, "PBE0-D3(BJ)": 1.8, "r²SCAN-D4": 1.78, "B2GP-PLYP-D3(BJ)": 1.84, "CCSD(T)": 1.9}, {"member": "e⁻ + Li(allyl) → Li + allyl⁻ (X = allyl, allyl)", "ωB97M-V": 1.74, "PBE0-D3(BJ)": 1.61, "r²SCAN-D4": 1.63, "B2GP-PLYP-D3(BJ)": 1.66, "CCSD(T)": 1.68}, {"member": "e⁻ + LiH → Li + H⁻ (X = H)", "ωB97M-V": 1.74, "PBE0-D3(BJ)": 1.58, "r²SCAN-D4": 1.6, "B2GP-PLYP-D3(BJ)": 1.75, "CCSD(T)": 1.67}, {"member": "e⁻ + LiMe → Li + CH3⁻ (X = Me)", "ωB97M-V": 2.07, "PBE0-D3(BJ)": 1.91, "r²SCAN-D4": 1.9, "B2GP-PLYP-D3(BJ)": 1.97, "CCSD(T)": 1.98}, {"member": "e⁻ + LiF → Li + F⁻ (X = F)", "ωB97M-V": 2.55, "PBE0-D3(BJ)": 2.39, "r²SCAN-D4": 2.45, "B2GP-PLYP-D3(BJ)": 2.46, "CCSD(T)": 2.56}, {"member": "e⁻ + LiCl → Li + Cl⁻ (X = Cl)", "ωB97M-V": 1.25, "PBE0-D3(BJ)": 1.1, "r²SCAN-D4": 1.16, "B2GP-PLYP-D3(BJ)": 1.19, "CCSD(T)": 1.26}, {"member": "e⁻ + LiBr → Li + Br⁻ (X = Br)", "ωB97M-V": 0.94, "PBE0-D3(BJ)": 0.8, "r²SCAN-D4": 0.85, "B2GP-PLYP-D3(BJ)": 0.89, "CCSD(T)": 0.94}, {"member": "e⁻ + LiI → Li + I⁻ (X = I)", "ωB97M-V": 0.56, "PBE0-D3(BJ)": 0.43, "r²SCAN-D4": 0.47, "B2GP-PLYP-D3(BJ)": 0.54, "CCSD(T)": 0.55}, {"member": "e⁻ + Li(OH) → Li + OH⁻ (X = OH, hydroxo)", "ωB97M-V": 2.68, "PBE0-D3(BJ)": 2.52, "r²SCAN-D4": 2.55, "B2GP-PLYP-D3(BJ)": 2.59, "CCSD(T)": 2.65}, {"member": "e⁻ + Li(O2CH) → Li + O2CH⁻ (X = O2CH, formato)", "ωB97M-V": 1.9, "PBE0-D3(BJ)": 1.72, "r²SCAN-D4": 1.76, "B2GP-PLYP-D3(BJ)": 1.82, "CCSD(T)": 1.89}, {"member": "e⁻ + Li(OAc) → Li + OAc⁻ (X = OAc, acetato)", "ωB97M-V": 2.04, "PBE0-D3(BJ)": 1.87, "r²SCAN-D4": 1.91, "B2GP-PLYP-D3(BJ)": 1.96, "CCSD(T)": 2.02}, {"member": "e⁻ + Li(Me-amd) → Li + Me-amd⁻ (X = Me-amd, N,N'-dimethylacetamidinato)", "ωB97M-V": 2.11, "PBE0-D3(BJ)": 1.99, "r²SCAN-D4": 1.96, "B2GP-PLYP-D3(BJ)": 2.06, "CCSD(T)": 2.1}, {"member": "e⁻ + Li(dmae) → Li + dmae⁻ (X = dmae, 2-dimethylaminoethoxo)", "ωB97M-V": 2.52, "PBE0-D3(BJ)": 2.36, "r²SCAN-D4": 2.3, "B2GP-PLYP-D3(BJ)": 2.51, "CCSD(T)": 2.55}], "agreement": {"margin": 0.05, "all methods": {"on_each_member's_sign": {"agree": 14, "disagree": 0}, "on_each_pair's_order": {"agree": 83, "disagree": 0, "too_close_to_tell": 8}}, "PBE0-D3(BJ) against ωB97M-V": {"on_each_member's_sign": {"agree": 14, "disagree": 0}, "on_each_pair's_order": {"agree": 84, "disagree": 0, "too_close_to_tell": 7}, "mean_difference": -0.149, "mean_absolute_difference_as_percent_of_the_mean_size": 8.0, "mean_absolute_difference_in_changes_between_members_as_percent_of_their_mean_size": 3.1}, "r²SCAN-D4 against ωB97M-V": {"on_each_member's_sign": {"agree": 14, "disagree": 0}, "on_each_pair's_order": {"agree": 83, "disagree": 0, "too_close_to_tell": 8}, "mean_difference": -0.132, "mean_absolute_difference_as_percent_of_the_mean_size": 7.1, "mean_absolute_difference_in_changes_between_members_as_percent_of_their_mean_size": 5.9}, "B2GP-PLYP-D3(BJ) against ωB97M-V": {"on_each_member's_sign": {"agree": 14, "disagree": 0}, "on_each_pair's_order": {"agree": 84, "disagree": 0, "too_close_to_tell": 7}, "mean_difference": -0.0636, "mean_absolute_difference_as_percent_of_the_mean_size": 3.5, "mean_absolute_difference_in_changes_between_members_as_percent_of_their_mean_size": 5.8}, "CCSD(T) against ωB97M-V": {"on_each_member's_sign": {"agree": 14, "disagree": 0}, "on_each_pair's_order": {"agree": 84, "disagree": 0, "too_close_to_tell": 7}, "mean_difference": -0.0229, "mean_absolute_difference_as_percent_of_the_mean_size": 1.6, "mean_absolute_difference_in_changes_between_members_as_percent_of_their_mean_size": 5.7}}}, {"quantity": "the threshold at 0 K of dissociative ionisation, in eV", "methods_and_checks": ["A threshold is the least energy that an electron has to bring for the parts at rest, with no barrier or resonance calculated, and a negative one means that the step gives out energy. Single points in PySCF, in a triple-zeta basis with diffuse functions (quadruple zeta for CCSD(T)), on ωB97X-D3(BJ) structures, with a shared spin–orbit shift and, unless the value is vertical, zero-point energy. A member may never have been made. Each ion has the lowest form that any start reached. Other isomers weren't searched for, and may lie lower. The check that follows covers only the members that are marked as within it. On 16 measured thresholds of dissociative ionisation (of halomethanes, three hydrides and three carbonyls), ωB97M-V is off by a mean of 0.25 eV (2.1%), which passes the limit of 3% that was set beforehand, as do its trends."], "members": [{"member": "e⁻ + LiCp → Li⁺ + Cp + 2 e⁻ (X = Cp)", "ωB97M-V": 9.05, "PBE0-D3(BJ)": 9.09, "r²SCAN-D4": 8.86, "B2GP-PLYP-D3(BJ)": 9.12, "CCSD(T)": 9.07}, {"member": "e⁻ + Li(MeCp) → Li⁺ + MeCp + 2 e⁻ (X = MeCp, methylcyclopentadienyl)", "ωB97M-V": 8.89, "PBE0-D3(BJ)": 8.92, "r²SCAN-D4": 8.67, "B2GP-PLYP-D3(BJ)": 8.95, "CCSD(T)": 8.93}, {"member": "e⁻ + Li(allyl) → Li⁺ + allyl + 2 e⁻ (X = allyl, allyl)", "ωB97M-V": 7.58, "PBE0-D3(BJ)": 7.58, "r²SCAN-D4": 7.36, "B2GP-PLYP-D3(BJ)": 7.58, "CCSD(T)": 7.53}, {"member": "e⁻ + LiH → Li⁺ + H + 2 e⁻ (X = H)", "ωB97M-V": 7.85, "PBE0-D3(BJ)": 7.73, "r²SCAN-D4": 7.67, "B2GP-PLYP-D3(BJ)": 7.72, "CCSD(T)": 7.77}, {"member": "e⁻ + LiMe → Li⁺ + CH3 + 2 e⁻ (X = Me)", "ωB97M-V": 7.48, "PBE0-D3(BJ)": 7.41, "r²SCAN-D4": 7.16, "B2GP-PLYP-D3(BJ)": 7.38, "CCSD(T)": 7.41}, {"member": "e⁻ + LiF → Li⁺ + F + 2 e⁻ (X = F)", "ωB97M-V": 11.24, "PBE0-D3(BJ)": 11.18, "r²SCAN-D4": 11.13, "B2GP-PLYP-D3(BJ)": 11.28, "CCSD(T)": 11.28}, {"member": "e⁻ + LiCl → Li⁺ + Cl + 2 e⁻ (X = Cl)", "ωB97M-V": 10.19, "PBE0-D3(BJ)": 10.19, "r²SCAN-D4": 10.12, "B2GP-PLYP-D3(BJ)": 10.16, "CCSD(T)": 10.16}, {"member": "e⁻ + LiBr → Li⁺ + Br + 2 e⁻ (X = Br)", "ωB97M-V": 9.53, "PBE0-D3(BJ)": 9.63, "r²SCAN-D4": 9.57, "B2GP-PLYP-D3(BJ)": 9.59, "CCSD(T)": 9.58}, {"member": "e⁻ + LiI → Li⁺ + I + 2 e⁻ (X = I)", "ωB97M-V": 8.84, "PBE0-D3(BJ)": 8.97, "r²SCAN-D4": 8.86, "B2GP-PLYP-D3(BJ)": 8.91, "CCSD(T)": 8.87}, {"member": "e⁻ + Li(OH) → Li⁺ + OH + 2 e⁻ (X = OH, hydroxo)", "ωB97M-V": 9.74, "PBE0-D3(BJ)": 9.67, "r²SCAN-D4": 9.56, "B2GP-PLYP-D3(BJ)": 9.79, "CCSD(T)": 9.8}, {"member": "e⁻ + Li(O2CH) → Li⁺ + O2CH + 2 e⁻ (X = O2CH, formato)", "ωB97M-V": 10.75, "PBE0-D3(BJ)": 10.62, "r²SCAN-D4": 10.35, "B2GP-PLYP-D3(BJ)": 10.89, "CCSD(T)": 10.84}, {"member": "e⁻ + Li(OAc) → Li⁺ + OAc + 2 e⁻ (X = OAc, acetato)", "ωB97M-V": 10.62, "PBE0-D3(BJ)": 10.46, "r²SCAN-D4": 10.16, "B2GP-PLYP-D3(BJ)": 10.59, "CCSD(T)": 10.65}, {"member": "e⁻ + Li(Me-amd) → Li⁺ + Me-amd + 2 e⁻ (X = Me-amd, N,N'-dimethylacetamidinato)", "ωB97M-V": 9.15, "PBE0-D3(BJ)": 9.13, "r²SCAN-D4": 8.92, "B2GP-PLYP-D3(BJ)": 9.3, "CCSD(T)": 9.23}, {"member": "e⁻ + Li(dmae) → Li⁺ + dmae + 2 e⁻ (X = dmae, 2-dimethylaminoethoxo)", "ωB97M-V": 9.61, "PBE0-D3(BJ)": 9.49, "r²SCAN-D4": 9.19, "B2GP-PLYP-D3(BJ)": 9.79, "CCSD(T)": 9.77}], "agreement": {"margin": 0.05, "all methods": {"on_each_member's_sign": {"agree": 14, "disagree": 0}, "on_each_pair's_order": {"agree": 84, "disagree": 2, "too_close_to_tell": 5}}, "PBE0-D3(BJ) against ωB97M-V": {"on_each_member's_sign": {"agree": 14, "disagree": 0}, "on_each_pair's_order": {"agree": 87, "disagree": 1, "too_close_to_tell": 3}, "mean_difference": -0.0321, "mean_absolute_difference_as_percent_of_the_mean_size": 0.8, "mean_absolute_difference_in_changes_between_members_as_percent_of_their_mean_size": 7.5}, "r²SCAN-D4 against ωB97M-V": {"on_each_member's_sign": {"agree": 14, "disagree": 0}, "on_each_pair's_order": {"agree": 86, "disagree": 1, "too_close_to_tell": 4}, "mean_difference": -0.21, "mean_absolute_difference_as_percent_of_the_mean_size": 2.3, "mean_absolute_difference_in_changes_between_members_as_percent_of_their_mean_size": 13.0}, "B2GP-PLYP-D3(BJ) against ωB97M-V": {"on_each_member's_sign": {"agree": 14, "disagree": 0}, "on_each_pair's_order": {"agree": 89, "disagree": 0, "too_close_to_tell": 2}, "mean_difference": 0.0379, "mean_absolute_difference_as_percent_of_the_mean_size": 0.9, "mean_absolute_difference_in_changes_between_members_as_percent_of_their_mean_size": 7.6}, "CCSD(T) against ωB97M-V": {"on_each_member's_sign": {"agree": 14, "disagree": 0}, "on_each_pair's_order": {"agree": 89, "disagree": 0, "too_close_to_tell": 2}, "mean_difference": 0.0264, "mean_absolute_difference_as_percent_of_the_mean_size": 0.6, "mean_absolute_difference_in_changes_between_members_as_percent_of_their_mean_size": 5.5}}}, {"quantity": "the threshold at 0 K of dissociative attachment, with the electron on what remains, in eV", "methods_and_checks": ["A threshold is the least energy that an electron has to bring for the parts at rest, with no barrier or resonance calculated, and a negative one means that the step gives out energy. Single points in PySCF, in a triple-zeta basis with diffuse functions (quadruple zeta for CCSD(T)), on ωB97X-D3(BJ) structures, with a shared spin–orbit shift and, unless the value is vertical, zero-point energy. A member may never have been made. Each ion has the lowest form that any start reached. Other isomers weren't searched for, and may lie lower. Thresholds of attachment aren't checked against measurements."], "members": [{"member": "e⁻ + LiCp → Li⁻ + Cp (X = Cp)", "ωB97M-V": 3.23, "PBE0-D3(BJ)": 3.03, "r²SCAN-D4": 3.02, "B2GP-PLYP-D3(BJ)": 3.22, "CCSD(T)": 3.08}, {"member": "e⁻ + Li(MeCp) → Li⁻ + MeCp (X = MeCp, methylcyclopentadienyl)", "ωB97M-V": 3.07, "PBE0-D3(BJ)": 2.86, "r²SCAN-D4": 2.84, "B2GP-PLYP-D3(BJ)": 3.06, "CCSD(T)": 2.94}, {"member": "e⁻ + Li(allyl) → Li⁻ + allyl (X = allyl, allyl)", "ωB97M-V": 1.75, "PBE0-D3(BJ)": 1.52, "r²SCAN-D4": 1.53, "B2GP-PLYP-D3(BJ)": 1.69, "CCSD(T)": 1.54}, {"member": "e⁻ + LiH → Li⁻ + H (X = H)", "ωB97M-V": 2.03, "PBE0-D3(BJ)": 1.67, "r²SCAN-D4": 1.84, "B2GP-PLYP-D3(BJ)": 1.83, "CCSD(T)": 1.78}, {"member": "e⁻ + LiMe → Li⁻ + CH3 (X = Me)", "ωB97M-V": 1.65, "PBE0-D3(BJ)": 1.35, "r²SCAN-D4": 1.32, "B2GP-PLYP-D3(BJ)": 1.49, "CCSD(T)": 1.41}, {"member": "e⁻ + LiF → Li⁻ + F (X = F)", "ωB97M-V": 5.41, "PBE0-D3(BJ)": 5.12, "r²SCAN-D4": 5.3, "B2GP-PLYP-D3(BJ)": 5.39, "CCSD(T)": 5.29}, {"member": "e⁻ + LiCl → Li⁻ + Cl (X = Cl)", "ωB97M-V": 4.37, "PBE0-D3(BJ)": 4.13, "r²SCAN-D4": 4.28, "B2GP-PLYP-D3(BJ)": 4.27, "CCSD(T)": 4.17}, {"member": "e⁻ + LiBr → Li⁻ + Br (X = Br)", "ωB97M-V": 3.71, "PBE0-D3(BJ)": 3.57, "r²SCAN-D4": 3.73, "B2GP-PLYP-D3(BJ)": 3.69, "CCSD(T)": 3.58}, {"member": "e⁻ + LiI → Li⁻ + I (X = I)", "ωB97M-V": 3.02, "PBE0-D3(BJ)": 2.91, "r²SCAN-D4": 3.03, "B2GP-PLYP-D3(BJ)": 3.02, "CCSD(T)": 2.87}, {"member": "e⁻ + Li(OH) → Li⁻ + OH (X = OH, hydroxo)", "ωB97M-V": 3.92, "PBE0-D3(BJ)": 3.61, "r²SCAN-D4": 3.72, "B2GP-PLYP-D3(BJ)": 3.89, "CCSD(T)": 3.81}, {"member": "e⁻ + Li(O2CH) → Li⁻ + O2CH (X = O2CH, formato)", "ωB97M-V": 4.92, "PBE0-D3(BJ)": 4.56, "r²SCAN-D4": 4.52, "B2GP-PLYP-D3(BJ)": 5.0, "CCSD(T)": 4.85}, {"member": "e⁻ + Li(OAc) → Li⁻ + OAc (X = OAc, acetato)", "ωB97M-V": 4.8, "PBE0-D3(BJ)": 4.4, "r²SCAN-D4": 4.33, "B2GP-PLYP-D3(BJ)": 4.7, "CCSD(T)": 4.65}, {"member": "e⁻ + Li(Me-amd) → Li⁻ + Me-amd (X = Me-amd, N,N'-dimethylacetamidinato)", "ωB97M-V": 3.33, "PBE0-D3(BJ)": 3.06, "r²SCAN-D4": 3.09, "B2GP-PLYP-D3(BJ)": 3.41, "CCSD(T)": 3.23}, {"member": "e⁻ + Li(dmae) → Li⁻ + dmae (X = dmae, 2-dimethylaminoethoxo)", "ωB97M-V": 3.79, "PBE0-D3(BJ)": 3.43, "r²SCAN-D4": 3.36, "B2GP-PLYP-D3(BJ)": 3.89, "CCSD(T)": 3.77}], "agreement": {"margin": 0.05, "all methods": {"on_each_member's_sign": {"agree": 14, "disagree": 0}, "on_each_pair's_order": {"agree": 84, "disagree": 2, "too_close_to_tell": 5}}, "PBE0-D3(BJ) against ωB97M-V": {"on_each_member's_sign": {"agree": 14, "disagree": 0}, "on_each_pair's_order": {"agree": 87, "disagree": 1, "too_close_to_tell": 3}, "mean_difference": -0.27, "mean_absolute_difference_as_percent_of_the_mean_size": 7.7, "mean_absolute_difference_in_changes_between_members_as_percent_of_their_mean_size": 7.5}, "r²SCAN-D4 against ωB97M-V": {"on_each_member's_sign": {"agree": 14, "disagree": 0}, "on_each_pair's_order": {"agree": 86, "disagree": 1, "too_close_to_tell": 4}, "mean_difference": -0.221, "mean_absolute_difference_as_percent_of_the_mean_size": 6.4, "mean_absolute_difference_in_changes_between_members_as_percent_of_their_mean_size": 12.8}, "B2GP-PLYP-D3(BJ) against ωB97M-V": {"on_each_member's_sign": {"agree": 14, "disagree": 0}, "on_each_pair's_order": {"agree": 89, "disagree": 0, "too_close_to_tell": 2}, "mean_difference": -0.0321, "mean_absolute_difference_as_percent_of_the_mean_size": 2.0, "mean_absolute_difference_in_changes_between_members_as_percent_of_their_mean_size": 7.4}, "CCSD(T) against ωB97M-V": {"on_each_member's_sign": {"agree": 14, "disagree": 0}, "on_each_pair's_order": {"agree": 89, "disagree": 0, "too_close_to_tell": 2}, "mean_difference": -0.145, "mean_absolute_difference_as_percent_of_the_mean_size": 4.1, "mean_absolute_difference_in_changes_between_members_as_percent_of_their_mean_size": 5.4}}}]}